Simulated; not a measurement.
{"formula": "GaNb2F11", "space_group": "Ibam", "property": "elastic stiffness", "method": {"name": "r²SCAN, from the stresses under small strains with the atoms relaxed, at 0 K", "program": "dft", "known_error": "In our tests of r²SCAN on semiconductors and insulators without moments, the bulk modulus was typically 6% from the measured one (167 crystals), and the shear modulus 4%, mostly too high (57)."}, "notes": ["The remaining notes are on the crystal's structure and ground state.", "The gap of a halide in r²SCAN is typically 25 to 35% too narrow, by our tests."], "caution": "Some of these results are doubtful; see the notes after them.", "values": {"bulk_modulus_GPa": null, "shear_modulus_GPa": null, "young_modulus_GPa": null, "poisson_ratio": null, "elastically_stable": null, "elastic_constants_GPa": null, "density_g_per_cm3": 3.3}, "structure": {"cell": {"a": 7.945, "b": 10.219, "c": 11.53}, "sites": [["Ga", "4a", 0, 0, 0.25], ["Nb", "8j", 0.1113, 0.3154, 0], ["F", "4d", 0.5, 0, 0], ["F", "8j", 0.1316, 0.7095, 0], ["F", "16k", 0.1008, 0.1823, 0.1142], ["F", "16k", 0.2358, 0.402, 0.1158]], "relaxed_in": "r²SCAN", "starting_structure": "a calculated one from the Alexandria database"}, "ground_state": {"method": "r²SCAN", "program": "dft", "energy_above_hull_meV_per_atom": 69, "magnetic_order": "none"}, "notes_on_the_results": {"notes": ["A strain of about 1% moves atoms by up to 0.41 Å, too far for the stresses to be taken as linear in it, so there are no reliable elastic constants. The crystal is very soft along that motion, or unstable. Atoms of the site F3, counting that element's sites in the structure's order, move furthest, one of them roughly along [01−2], under the strain ε₂ = −1%, ε₅ = +1.5% (x along a and y in the plane of a and b).", "A linear fit to the stresses all the same gives, in GPa, C₁₁ = 46.8, C₁₂ = 10.0, C₁₃ = 8.7, C₂₂ = 29.0, C₂₃ = 16.0, C₃₃ = 14.8, C₄₄ = 4.1, C₅₅ = 6.5, C₆₆ = 21.6 (atoms relaxed under strains of about 1%, x along a and y in the plane of a and b). Hill's mean of those gives a bulk modulus of 15.8 GPa and a shear modulus of 7.7 GPa. These numbers may be far off, and don't count as results."]}, "run_times": {"this_property": ["r²SCAN relaxation in a fixed cell for the elastic constants, 6 runs (28 atoms, 45 k-points): from 17 s (7 steps) to 78 s (10 steps) on 16 vCPUs, summing to 3.7 min."]}}